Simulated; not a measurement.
{"formula": "HoCrO4F", "space_group": "C2/m", "property": "band gap", "method": {"name": "HSE06, without phonons or spin–orbit coupling", "program": "our DFT code", "known_error": "We have no test on chromates, and in our tests on 35 oxides of other early transition metals with wide gaps, HSE06 lay 1.0 eV above the measured edge of absorption on average."}, "notes": ["The chromate ion also absorbs light below this gap, by an excitation within the ion, so the gap is no edge of absorption.", "HSE06's band edges were sought on its k-mesh, at points where the ground state's bands lie at or near their edges, and where its own levels pointed to a narrower gap. So a place that symmetry doesn't fix is usually taken from those bands, and is only rough.", "Real 4f levels can lie within the gap, and absorb light below it.", "Coordinates of k are in the reciprocal axes of the conventional cell.", "The remaining notes are on the crystal's structure and ground state.", "Ho is calculated as trivalent, with its 4f electrons held in the core, so their moment and levels are left out. Its PAW file is pslibrary's, regenerated with an added f projector that was set by agreement with VASP."], "values": {"band_gap_eV": 3.76, "gap_type": "indirect", "valence_top_at": "Γ", "conduction_bottom_at": "zone-boundary point k = (0, 0, 0.5)", "least_direct_gap_eV": 3.94, "least_direct_gap_at": "near k = (0, 0, 0.3)"}, "structure": {"cell": {"a": 9.157, "b": 7.107, "c": 6.591, "beta": 106.75}, "sites": [["Ho", "4i", 0.2044, 0, 0.1032], ["Cr", "4i", 0.3493, 0, 0.7216], ["O", "4i", 0.2594, 0, 0.4733], ["O", "4i", 0.469, 0, 0.2444], ["O", "8j", 0.1999, 0.3176, 0.1536], ["F", "4i", 0.013, 0, 0.8196]], "relaxed_in": "r²SCAN", "starting_structure": "a calculated one from the Alexandria database"}, "ground_state": {"method": "r²SCAN", "program": "our DFT code", "energy_above_hull_meV_per_atom": 0, "band_gap_eV": 2.64, "magnetic_order_without_4f_moments": "none"}, "run_times": {"this_property": ["Our DFT code, HSE06 single point with band energies (14 atoms, 48 k-points, bands at 5 k-points): 96 s on 16 vCPUs (Intel Xeon)."]}}